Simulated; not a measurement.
{"guest": "N", "face": "Ir(211)", "about": "N on the face and between the atoms under it. That bears on whether it gathers at the face of a growing film of Ir, or is buried in it. The face was cut from the crystal with a = 3.86 Å. It has (111) terraces three atoms wide, between (100) steps.", "coverage": "1 N atom in the cell, or 1.4 on each nm²", "method": "Plane-wave PAW DFT in VASP 6.6.1, with its usual datasets at 450 eV. rev-vdW-DF2 made the structures, from the proposals of the learned potential PET-MAD. RPBE, BEEF-vdW and r²SCAN+rVV10 are single points on those, with all lengths scaled to each one's own lattice. The face is an ideal one, in a small cell with no other defect, and energies are electronic unless they say otherwise. The slab is Ir56, 10.1 Å thick with its lowest 16 atoms held, in a cell of 0.73 nm² by 23.7 Å. Its k-mesh is 3×3 for structures and 4×4 shifted for energies, which are extrapolated from a Gaussian smearing of 0.2 eV, and have a dipole correction. The slab's runs have no spin, and each state was tested for a magnet from one start in rev-vdW-DF2. Against rev-vdW-DF2's, lengths are +0.7% in RPBE, +0.6% in BEEF-vdW, -0.4% in r²SCAN+rVV10. A depth is measured from the surface that a ball of radius 4 Å traces as it rolls over the film's nuclei. An atom is on the face where that is negative, shallow down to 2.15 Å, and deep from there to 4.3 Å.", "search": "PET-MAD relaxed 224 starts of the atom, on the face and under it, and found 32 minima that leave the other atoms on their sites. DFT relaxed the lowest few of each zone, and also started in up to three shallow holes where PET-MAD has no minimum. A zone's state is the lowest that ended there. Any structure in which whole planes of the film had slid was set aside, even if lower, since these values are for the unfaulted film. PET-MAD then tried 64 bands between near minima, and 48 pushes of the atom. A top is the highest saddle that DFT converged on the lowest route that was found between two states, and was followed down on both sides. A route may begin at any site on the face whose depth is less than −0.8 Å, since moves along the face are taken to be easier. A lower state or route may exist, and a hop this near the face needn't have the bulk's barrier. Last, as a test, each buried state with a film atom over 0.6 Å off its clean site was shaken at random, by about 0.08 Å an atom, and relaxed again. One such shake can miss an unstable state.", "known_errors": ["Our check against measurements, mostly quoted ones, had only lone atoms in pure metals, with no halogen and only two on a lattice site. It added the interstitials' zero-point energies. For the deepest H's energy against the enthalpy of solution in the bulk, in 14 cases (H), rev-vdW-DF2 was off by a mean 0.11 eV (24% of their mean size), and by 21% in the changes between them, which met our mark. The first figure is 42% in RPBE, 52% in BEEF-vdW and 23% in r²SCAN+rVV10. For the face's state against the deepest, beside the enthalpy of segregation, in 15 cases (C, S, Si and H), rev-vdW-DF2 was off by a mean 0.29 eV (23% of their mean size), and by 56% in the changes between them, which missed our mark. The first figure is 25% in RPBE, 25% in BEEF-vdW and 30% in r²SCAN+rVV10. Those on a lattice site were off by 0.70 eV (50%) and 0.75 eV (79%), against measurements that we had marked beforehand as weak.", "For the barriers against measured ones, most of which are of diffusion in the bulk and were set beside the inner hop's, in 15 cases (C, H, N and O), rev-vdW-DF2 was off by a mean 0.24 eV (18% of their mean size), and by 34% in the changes between them, which missed our mark. The first figure is 17% in RPBE, 19% in BEEF-vdW and 19% in r²SCAN+rVV10.", "In random samples, the differences between a case's states and tops moved by a mean 0.01 eV (1% of their mean size) and at most 0.10 eV, in 174 cases, with two more k-points each way in rev-vdW-DF2. Lone atoms' formation energies then moved by a mean 0.01 eV (1% of their mean size) and at most 0.14 eV, in 171 cases. The Bader charges' grid wasn't tested.", "Our DFT code, a second code with its own datasets, differed on the energies between states and tops by a mean 0.02 eV (1% of their mean size) and at most 0.14 eV, in 122 cases, and in r²SCAN+rVV10 by a mean 0.02 eV (1% of their mean size) and at most 0.15 eV, in 122 cases. It didn't repeat the formation energies.", "On lattice sites, a larger slab moved those differences in rev-vdW-DF2 by a mean 0.11 eV (13% of their mean size) and at most 0.53 eV, in 18 cases, and the formation energies by a mean 0.09 eV (5% of their mean size) and at most 0.59 eV, in 20 cases.", "Between the atoms, a larger slab moved those differences in rev-vdW-DF2 by a mean 0.08 eV (4% of their mean size) and at most 0.37 eV, in 9 cases, and the formation energies by a mean 0.05 eV (4% of their mean size) and at most 0.20 eV, in 9 cases.", "With three times the starts, on the same potential, 1 of 119 states and 1 of 15 tops were new or over 0.05 eV lower."], "states": {"on the face": {"formation_energy_eV": {"from": "NH3 less 3/2 H2, in the gas", "rev-vdW-DF2": 0.21, "RPBE": 0.48, "BEEF-vdW": 0.34, "r²SCAN+rVV10": 0.26, "range": "0.27 eV, 84% of their mean size", "signs": "agree"}, "in_rev-vdW-DF2": {"depth_Å": -1.4, "height_over_the_clean_face's_outermost_atoms_Å": 1.23, "nearest_neighbours_Å": {"Ir": [1.85, 1.85]}, "bader_charge_e": -0.63, "largest_move_of_a_film_atom_Å": 0.17, "strain_energy_of_the_film_without_its_guests_on_the_structures_mesh_eV": 0.35, "wavenumbers_cm-1": "188 585 619", "it_and_its_neighbours_Å": "N 0.00 0.00 1.23; Ir 0.75 1.28 0.12; Ir -1.10 -0.99 0.12"}}, "shallow": {"formation_energy_eV": {"from": "NH3 less 3/2 H2, in the gas", "rev-vdW-DF2": 2.46, "RPBE": 2.82, "BEEF-vdW": 2.53, "r²SCAN+rVV10": 2.6, "range": "0.36 eV, 14% of their mean size", "signs": "agree"}, "energy_over_that_on_the_face_eV": {"rev-vdW-DF2": 2.25, "RPBE": 2.34, "BEEF-vdW": 2.19, "r²SCAN+rVV10": 2.34, "range": "0.15 eV, 7% of their mean size", "signs": "agree"}, "in_rev-vdW-DF2": {"depth_Å": 0.33, "height_over_the_clean_face's_outermost_atoms_Å": -0.84, "nearest_neighbours_Å": {"Ir": [1.86, 1.94, 2.02, 2.02]}, "bader_charge_e": -0.75, "largest_move_of_a_film_atom_Å": 0.84, "strain_energy_of_the_film_without_its_guests_on_the_structures_mesh_eV": 1.77, "wavenumbers_cm-1": "449 481 809", "it_and_its_neighbours_Å": "N 0.00 0.00 -0.84; Ir -0.82 0.67 0.69; Ir 1.44 -1.18 -1.38; Ir 0.51 1.39 -2.21; Ir -1.26 -0.78 -2.21"}}, "deep": {"formation_energy_eV": {"from": "NH3 less 3/2 H2, in the gas", "rev-vdW-DF2": 3.49, "RPBE": 3.87, "BEEF-vdW": 3.6, "r²SCAN+rVV10": 3.69, "range": "0.38 eV, 10% of their mean size", "signs": "agree"}, "energy_over_that_on_the_face_eV": {"rev-vdW-DF2": 3.28, "RPBE": 3.39, "BEEF-vdW": 3.26, "r²SCAN+rVV10": 3.42, "range": "0.16 eV, 5% of their mean size", "signs": "agree"}, "in_rev-vdW-DF2": {"depth_Å": 2.49, "height_over_the_clean_face's_outermost_atoms_Å": -2.99, "nearest_neighbours_Å": {"Ir": [1.91, 1.92, 1.92, 1.93]}, "bader_charge_e": -0.81, "largest_move_of_a_film_atom_Å": 0.28, "strain_energy_of_the_film_without_its_guests_on_the_structures_mesh_eV": 1.84, "wavenumbers_cm-1": "685 705 750", "it_and_its_neighbours_Å": "N 0.00 0.00 -2.99; Ir 0.46 -0.38 -4.81; Ir -0.49 -1.59 -2.03; Ir 1.46 0.80 -2.03; Ir -1.50 1.22 -2.96"}}}, "barriers": {"rates": "By transition-state theory for one atom, at kT/h over the highest in free energy of the top and the two states, with no tunnelling or count of equivalent paths. Only that atom vibrates, harmonically and as in rev-vdW-DF2, with modes under 50 cm⁻¹ raised to that. At a top it has the two modes across its own motion.", "°C": [200, 300, 400], "from the face to the shallow state": {"route": "PET-MAD's route has 1 saddle.", "inward": {"barrier_eV": {"rev-vdW-DF2": 2.39, "RPBE": 2.47, "BEEF-vdW": 2.32, "r²SCAN+rVV10": 2.5, "range": "0.18 eV, 7% of their mean size"}, "rev-vdW-DF2_zero_point_change_to_the_top_eV": -0.01, "rev-vdW-DF2_prefactor_at_300_°C_per_s": "4.6e+12", "log10_rate_constant_per_s": {"rev-vdW-DF2": [-12.8, -8.3, -5.2], "RPBE": [-13.6, -9.0, -5.8], "BEEF-vdW": [-12.0, -7.7, -4.7], "r²SCAN+rVV10": [-13.9, -9.3, -6.0], "range": [1.9, 1.6, 1.3]}}, "outward": {"barrier_eV": {"rev-vdW-DF2": 0.14, "RPBE": 0.12, "BEEF-vdW": 0.13, "r²SCAN+rVV10": 0.16, "range": "0.04 eV, 29% of their mean size"}, "rev-vdW-DF2_zero_point_change_to_the_top_eV": -0.03, "rev-vdW-DF2_prefactor_at_300_°C_per_s": "8.3e+12", "log10_rate_constant_per_s": {"rev-vdW-DF2": [11.7, 12.0, 12.1], "RPBE": [11.8, 12.1, 12.2], "BEEF-vdW": [11.7, 12.0, 12.2], "r²SCAN+rVV10": [11.4, 11.7, 11.9], "range": [0.4, 0.4, 0.3]}}, "top_in_rev-vdW-DF2": {"depth_Å": 0.06, "height_over_the_clean_face's_outermost_atoms_Å": -0.62, "nearest_neighbours_Å": {"Ir": [1.83, 1.93, 2.02]}, "bader_charge_e": -0.74, "largest_move_of_a_film_atom_Å": 0.92, "strain_energy_of_the_film_without_its_guests_on_the_structures_mesh_eV": 1.82, "wavenumbers_cm-1": "453 831", "it_and_its_neighbours_Å": "N 0.00 0.00 -0.62; Ir -1.15 0.45 0.73; Ir 1.20 -1.29 -1.40; Ir 0.28 1.24 -2.19"}, "minima_on_its_two_sides_in_rev-vdW-DF2": {"outer": {"is": "on the face", "depth_Å": -1.3, "eV_against_the_top_on_the_structures_mesh": -1.63}, "inner": {"is": "shallow", "depth_Å": 0.32, "eV_against_the_top_on_the_structures_mesh": -0.13}}}, "from the shallow state to the deep state": {"route": "PET-MAD's route has 3 saddles, of which DFT tried the highest 1. DFT tried the tops of 3 routes.", "inward": {"barrier_eV": {"rev-vdW-DF2": 2.73, "RPBE": 2.69, "BEEF-vdW": 2.68, "r²SCAN+rVV10": 2.93, "range": "0.25 eV, 9% of their mean size"}, "rev-vdW-DF2_zero_point_change_to_the_top_eV": -0.01, "rev-vdW-DF2_prefactor_at_300_°C_per_s": "6.9e+12", "log10_rate_constant_per_s": {"rev-vdW-DF2": [-16.1, -11.0, -7.5], "RPBE": [-15.7, -10.7, -7.2], "BEEF-vdW": [-15.6, -10.6, -7.1], "r²SCAN+rVV10": [-18.3, -12.8, -9.0], "range": [2.7, 2.2, 1.9]}}, "outward": {"barrier_eV": {"rev-vdW-DF2": 1.7, "RPBE": 1.64, "BEEF-vdW": 1.61, "r²SCAN+rVV10": 1.85, "range": "0.24 eV, 14% of their mean size"}, "rev-vdW-DF2_zero_point_change_to_the_top_eV": -0.04, "rev-vdW-DF2_prefactor_at_300_°C_per_s": "9.6e+12", "log10_rate_constant_per_s": {"rev-vdW-DF2": [-4.8, -1.6, 0.6], "RPBE": [-4.1, -1.1, 1.0], "BEEF-vdW": [-3.8, -0.8, 1.3], "r²SCAN+rVV10": [-6.3, -2.9, -0.5], "range": [2.5, 2.1, 1.8]}}, "top_in_rev-vdW-DF2": {"depth_Å": 2.43, "height_over_the_clean_face's_outermost_atoms_Å": -3.06, "nearest_neighbours_Å": {"Ir": [1.85, 1.87, 1.9]}, "bader_charge_e": -0.8, "largest_move_of_a_film_atom_Å": 0.36, "strain_energy_of_the_film_without_its_guests_on_the_structures_mesh_eV": 2.01, "wavenumbers_cm-1": "679 836", "it_and_its_neighbours_Å": "N 0.00 0.00 -3.06; Ir -0.39 0.20 -4.86; Ir 0.73 1.34 -1.98; Ir -1.19 -1.08 -2.04"}, "minima_on_its_two_sides_in_rev-vdW-DF2": {"outer": {"is": "shallow", "depth_Å": 1.68, "eV_against_the_top_on_the_structures_mesh": -1.71}, "inner": {"is": "deep", "depth_Å": 2.49, "eV_against_the_top_on_the_structures_mesh": -1.68}}}}, "run_times": ["rev-vdW-DF2 single points on a crystal at several volumes in VASP (1 atoms): 359 s on 16 vCPUs (AMD EPYC).", "RPBE single points on a crystal at several volumes in VASP (1 atoms): 35 s on 16 vCPUs (AMD EPYC).", "BEEF-vdW single points on a crystal at several volumes in VASP (1 atoms): 226 s on 16 vCPUs (Intel Xeon).", "r²SCAN+rVV10 single points on a crystal at several volumes in VASP (1 atoms): 80 s on 16 vCPUs (AMD EPYC).", "a search with the learned potential PET-MAD, 6 runs (56 to 57 atoms): 17 to 4,716 s each on 16 vCPUs (AMD EPYC, Intel Xeon).", "rev-vdW-DF2 relaxation of a slab in VASP, with the learned potential PET-MAD choosing the steps, 15 runs (56 to 57 atoms): 610 to 3,053 s each on 16 vCPUs (AMD EPYC, Intel Xeon).", "rev-vdW-DF2 single point on a slab in VASP, with Bader's charges by critic2, 9 runs (56 to 57 atoms): 401 to 748 s each on 16 vCPUs (AMD EPYC, Intel Xeon).", "RPBE, BEEF-vdW and r²SCAN+rVV10 single points on a slab in VASP, 6 runs (56 to 57 atoms): 1,676 to 3,754 s each on 16 vCPUs (AMD EPYC).", "rev-vdW-DF2 test for spin in VASP (56 atoms): 1,859 s on 16 vCPUs (AMD EPYC).", "rev-vdW-DF2 test for spin, force constants of a guest, and single point without it in VASP, 5 runs (57 atoms): 2,921 to 4,232 s each on 16 vCPUs (AMD EPYC).", "rev-vdW-DF2 search for a saddle in VASP, with the learned potential PET-MAD choosing the steps, 4 runs (57 atoms): 1,803 to 2,365 s each on 16 vCPUs (AMD EPYC).", "rev-vdW-DF2 relaxations from a saddle's two sides in VASP, with the learned potential PET-MAD choosing the steps, 2 runs (57 atoms): 3,726 to 4,678 s each on 16 vCPUs (AMD EPYC).", "rev-vdW-DF2 relaxation of a molecule, and its single points in four functionals, in VASP, 2 runs (2 to 4 atoms): 132 to 197 s each on 16 vCPUs (AMD EPYC, Intel Xeon)."]}